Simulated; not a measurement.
{"formula": "UNi2Si2", "space_group": "I4/mmm", "property": "altermagnetism and spin splitting", "method": {"name": "r²SCAN", "program": "dft", "known_error": "Its classing of a given order agreed with a second analysis for all 137 antiferromagnets in our tests, so it is as sure as the calculated order and structure."}, "notes": ["These values belong to the calculated collinear order, which may well not be the real one, and another order would have others.", "The values leave out spin–orbit coupling.", "The remaining notes are on the crystal's structure and ground state.", "A partly filled 5f shell has several states in r²SCAN, and a calculation can end in one that is up to 0.1 eV per atom above the lowest, with another gap and another ranking of the magnetic orders. In our tests, r²SCAN's volumes for metals with moments on uranium ran from 4% too small to 7% too large.", "The moments on uranium are the spins alone, without the orbital moment, which opposes the spin and is usually as large or larger. The real moments on uranium, and their order, may be quite different, and in many such metals they vanish.", "DFT can miss strong correlation in the 5f bands of uranium, so the real states at the Fermi level may be quite different.", "r²SCAN can give a metal moments that are too large, or that the real one lacks, and can choose the wrong order."], "values": {"is_altermagnet": false, "largest_spin_moment_within_a_sphere_μB": 2.13}, "structure": {"cell": {"a": 4.009, "c": 9.295}, "sites": [["U", "2a", 0, 0, 0], ["Ni", "4d", 0, 0.5, 0.25], ["Si", "4e", 0, 0, 0.3719]], "relaxed_in": "r²SCAN", "starting_structure": "a measured one from the Crystallography Open Database"}, "ground_state": {"method": "r²SCAN", "program": "dft", "energy_above_hull_meV_per_atom": 0, "magnetic_order": "antiferromagnetic"}, "notes_on_the_results": {"notes": ["In the calculated order, spins are parallel out to 4.01 Å, and opposed in all of the U–U pairs at 5.44 Å and in none at 5.67 Å. The real crystal's pattern can be another.", "It isn't an altermagnet, since a translation takes one spin's atoms to the other's, which makes the two spins' bands the same at every k-point. None of the orders that were searched is one."]}}